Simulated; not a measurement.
{"formula": "Cs4Sn2Te7", "space_group": "C2/c", "property": "relaxed structure and formation energy", "method": {"name": "r²SCAN+rVV10", "program": "dft", "known_error": "On compounds with a large volume per atom in our tests, it missed measured formation enthalpies by 0.06 eV per atom and volumes by 1.7% on average. Its competing phases and elements may have used any of our builds. Put on one zero, their energies agreed within 0.13 meV per atom in nine of ten, but about one magnetic run in fifty ended in another state."}, "notes": ["A learned potential took the relaxation's first steps, and DFT finished it. No distortion of lower symmetry was looked for, except any that an order of spins or orbitals brings, so the crystal may be unstable against one.", "The values with spin–orbit coupling rest on a further run, with no atom moved. All the others leave it out.", "The hull is built from a list of measured and predicted phases of these elements, in the same method. Most of those were relaxed by a learned potential and then loosely by DFT, which in a few left the potential's cell as it was.", "A label such as Cs1 counts that element's sites, in the structure's order.", "The formation energy is relative to bcc Cs, grey Sn and trigonal Te.", "Our list of phases has no other structure of this formula, so none was compared.", "The gap in r²SCAN+rVV10 is typically 20 to 30% too narrow, by our tests.", "With spin–orbit coupling a gap in r²SCAN+rVV10 is usually too narrow, so it needn't be nearer the real one than the gap without."], "caution": "Some of these results are doubtful; see the notes after them.", "structure": {"cell": {"a": 16.515, "b": 7.838, "c": 19.025, "beta": 105.84}, "sites": [["Cs", "8f", 0.0915, 0.2261, 0.4366], ["Cs", "8f", 0.2429, 0.2116, 0.8532], ["Sn", "8f", 0.0471, 0.2691, 0.6526], ["Te", "4e", 0, 0.9594, 0.25], ["Te", "8f", 0.0776, 0.429, 0.2371], ["Te", "8f", 0.0853, 0.2797, 0.9674], ["Te", "8f", 0.2047, 0.2019, 0.6431]], "relaxed_in": "r²SCAN+rVV10", "before_relaxation": {"source": "a calculated one from the Materials Project", "space_group": "C2/c", "cell": {"a": 16.777, "b": 8.001, "c": 19.451, "beta": 105.94}, "sites": [["Cs", "8f", 0.0882, 0.2293, 0.4378], ["Cs", "8f", 0.2451, 0.2154, 0.8527], ["Sn", "8f", 0.0461, 0.2668, 0.6542], ["Te", "4e", 0, 0.9573, 0.25], ["Te", "8f", 0.076, 0.4359, 0.2365], ["Te", "8f", 0.0851, 0.2774, 0.9632], ["Te", "8f", 0.2011, 0.2046, 0.6435]]}}, "values": {"formation_energy_eV_per_atom": -0.82, "energy_above_hull_meV_per_atom": 6, "cohesive_energy_eV_per_atom": 2.94, "band_gap_eV": 1.51, "gap_is_direct": true, "least_direct_gap_eV": 1.51, "density_g_per_cm3": 4.66, "volume_Å3_per_atom": 45.56, "magnetic_order": "none", "formation_energy_with_spin_orbit_eV_per_atom": -0.819, "band_gap_with_spin_orbit_eV": 1.37, "least_direct_gap_with_spin_orbit_eV": 1.37, "dimensions_of_bonding": 3, "is_polar": false, "nearest_neighbours_Å": {"Sn–Te": 2.7, "Te–Te": 2.74, "Cs–Te": 3.8}, "neighbours": {"Cs1 and Cs2": "8 Te at 3.80 to 4.18 Å", "Sn": "4 Te (1 at 2.70, 1 at 2.71 and 2 at 2.83 Å) [SnTe₄ tetrahedron, angles 100 to 121°]", "Te1": "2 Sn at 2.83 Å (102° apart) and 4 Cs (2 at 4.04 and 2 at 4.18 Å)", "Te2": "1 Te at 2.74 Å, 1 Sn at 2.83 Å (Te–Te–Sn 94°) and 4 Cs at 3.97 to 4.12 Å", "Te3 and Te4": "1 Sn at 2.70 to 2.71 Å and 5 Cs at 3.80 to 4.09 Å"}, "lowest_mixture_of_other_formulas": [{"formula": "Cs2SnTe4", "space_group": "Pnma", "share_of_atoms": 0.754, "formation_energy_eV_per_atom": -0.778, "structure_is_from": "the Materials Project"}, {"formula": "Cs3SnTe3", "space_group": "C2/c", "share_of_atoms": 0.215, "formation_energy_eV_per_atom": -1.072, "structure_is_from": "the Materials Project"}, {"formula": "SnTe", "space_group": "Fm-3m", "share_of_atoms": 0.031, "formation_energy_eV_per_atom": -0.283, "structure_is_from": "the Materials Project"}], "energy_above_that_mixture_meV_per_atom": 6}, "measured": ["Measured on Cs4Sn2Te7 (monoclinic): density 4.64 g/cm³ (calculated from lattice parameters, X-ray).", "Measured on Cs4Sn2Te7 (monoclinic): density 4.62 g/cm³ (directly measured)."], "notes_on_the_results": {"notes": ["Through its 4 Te, Sn shares a corner with 1 Sn (Sn–Te–Sn 102°). That count leaves out Cs.", "The relaxed crystal is itself among the listed phases, one from the Materials Project, and the Materials Project or the COD lists a sample in its space group.", "No moments survive from a start with parallel spins.", "The band gap is direct, at Γ.", "Its band edges weren't searched for again with spin–orbit coupling, so its gap with that may be too wide."]}, "run_times": {"relaxation_and_ground_state": ["The learned potential PET-MAD, first guess at the structure, which DFT may not use (26 atoms): 10 s on 4 vCPUs (AMD EPYC).", "r²SCAN+rVV10 single point, 2 runs (26 atoms, 9 k-points): 14 s and 49 s (spin-polarised) on 4 vCPUs.", "r²SCAN+rVV10 relaxation (26 atoms, 9 k-points, 9 steps): 28 s on 16 vCPUs (Intel Xeon).", "r²SCAN+rVV10 relaxation (26 atoms, 36 k-points, 5 steps): 6 s on one H100 GPU.", "r²SCAN+rVV10 single point with band energies (26 atoms, 15 k-points, bands at 26 k-points): 64 s on 4 vCPUs (Intel Xeon 6975P-C).", "r²SCAN+rVV10 single point with band energies (26 atoms, 15 k-points, bands at 6 k-points): 16 s on 16 vCPUs (Intel Xeon).", "r²SCAN+rVV10+SOC single point with band energies (26 atoms, 9 k-points, bands at 9 k-points): 4 s on one H100 GPU.", "Together these used 21 vCPU-minutes and 10 s of an H100."]}}